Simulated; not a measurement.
{"title": "H₂O breaking the Si–Si back bond of (*Si)₃Si(OH), on Si(111), with one OH on each top Si atom", "sort": "cleavage of a back bond", "process": "chemical etching, by neutral molecules or atoms in a vacuum, with no ions, light or solvent", "equation": "(*Si)₃Si(OH) + H₂O(g) → (*Si)₂Si(OH)₂ + *SiH", "notation": "A star marks an atom that is bound to the rest of the solid, a dot a dangling bond, and (g) one molecule or atom in the gas.", "surface": "Si(111), with one OH on each top Si atom.", "molecules": ["H₂O, water"], "series": [{"series": "A molecule breaks one of a surface atom's bonds (the proton's relay: none; the surface: Si(111), with one OH on each top Si atom; the site: 1; the bond: to *Si (a back bond); the atom's end groups: (OH); the atom's bonds to the solid: 3)", "what_changes": "the etchant", "here": "H₂O"}, {"series": "A molecule breaks one of a surface atom's bonds (the etchant: H₂O; the surface: Si(111), with one OH on each top Si atom; the site: 1; the bond: to *Si (a back bond); the atom's end groups: (OH); the atom's bonds to the solid: 3)", "what_changes": "the proton's relay", "here": "none"}, {"series": "A molecule breaks one of a surface atom's bonds (the etchant: H₂O; the proton's relay: none; the atom's end groups: (OH); the atom's bonds to the solid: 3; the kind of bond: one to the solid)", "what_changes": "the surface and its site, and where an atom has unlike bonds the one that breaks", "here": "Si(111), with one OH on each top Si atom; site 1; (*Si)₃Si(OH); bond to *Si (a back bond)"}], "method": {"slab": "The slab was cut from the bulk crystal, with 3 bilayers and an H-capped back. The lowest bilayer and its H are held. The best arrangements from annealing with the learned potential PET-MAD-S were at most 0.01 eV lower in DFT. For this record DFT relaxed all but the 27 held atoms of the slab's 81 (Si₅₄H₁₈O₉), in a periodic cell of 11.53 by 11.53 Å at 120° (1.15 nm²) that is 25 Å high. The cell's sides and the held atoms' places were set beforehand, with our DFT code, another plane-wave PAW code.", "dft": "Plane-wave PAW DFT in VASP 6.6.1, with a cutoff of 500 eV, a 2×2 mesh of k-points shifted from Γ by 0.5 and 0.5 of a step, Gaussian smearing of 0.01 eV and a dipole correction. Each gas is one molecule in a box, at the same cutoff. The PAW datasets are VASP's H_GW, O_GW_new and Si, whose projectors are applied in real space on slabs. Structures were converged on r²SCAN+rVV10's own forces, to 0.03 eV/Å unless a doubt says otherwise, by our optimiser, in which a learned potential only chooses the next point. Each energy is then a single point from a fresh start, with its total moment held at a whole number. Where a closed shell on a slab had orbitals that polarise easily, or a narrow gap, a start with opposed moments was tried too, and a triplet if that won, if the gap was narrow or, in r²SCAN+rVV10, if one atom had filled and empty levels close together. A molecule with a small gap was tried at other total moments. Other methods began from r²SCAN+rVV10's moments, and on a slab kept an open shell's total. The lowest state is given, and that search can miss a lower one. The values in HSE06-D3(BJ), rev-vdW-DF2 and RPBE are such single points on r²SCAN+rVV10's structures, and not those methods' own minima or saddles. RPBE has no dispersion term, so can put a state that dispersion binds, as it does a large adsorbed molecule, far too high. Short launches in RPBE start each run, seed its spins, and print the charges of r²SCAN+rVV10's orbitals, which they then hold still. Their energies and forces, of which VASP can warn, aren't used. HSE06's exact exchange is on VASP's coarser grid (PRECFOCK = Fast), which by an estimate puts about 1% of such cases off by 0.02 to 0.05 eV, or over 10% of a small value.", "search": "Paths were searched with the potential PET-MAD (PET-MAD-S 1.6, learned from r²SCAN without spin), with D3(BJ) added. From 3 choices of reacting atoms it relaxed 174 poses with the bonds half made, tried to climb from 24 of them to saddles, and drove the bonds from 16 other starts, and found 38 paths, repeats included. 7 of the lowest paths were then tried in DFT. The record gives one that runs downhill from the gas if there is one, and otherwise the lowest, preferring those without side reactions. Each saddle has a negative curvature in DFT, and was followed down on both sides. A lower path, or another reaction altogether, may exist. Any barrier between the gas and the path's start wasn't searched for in DFT. Beside those counts, a second search from 36 new starts, with another learned potential, offered DFT two further paths. The path that is given came from it. The lowest product was also sought by a second search, from new starts.", "clusters": "A value “on a cluster” is the slab's in HSE06-D3(BJ), plus the named method's less HSE06-D3(BJ)'s on H18O2Si7, which is cut from each structure around the reacting atoms, with H on its 15 cut bonds. A gas is its own cluster. Those runs are PySCF's, all-electron and scalar-relativistic (X2C), with density fitting and no counterpoise correction. The functionals are in x2c-TZVPPall with added diffuse functions, and the VV10 and rVV10 terms are evaluated on densities that were converged without them. CCSD(T) is on restricted Hartree–Fock orbitals in x2c-TZVPPall, with a frozen core, and without the empty natural orbitals that MP2 and HSE06 hardly fill. MP2 adds those orbitals and the step to x2c-QZVPPall with diffuse functions, without extrapolating. Whatever the cluster leaves out, such as most of a molecule's binding by dispersion, stays the hybrid's. As a test of the cut, the change from r²SCAN+rVV10 to HSE06-D3(BJ) in the barrier differs by 0.03 eV between cluster and slab, or 1% of that value. In six steps of deposition, ωB97M-V's values on a cluster lay a mean 0.07 eV (6%) from its values on the whole slab in our DFT code, mostly binding more, and 0.19 eV (25%) for one adsorption.", "zero_point_terms": "They are harmonic, from the vibrations of 12 atoms at and around the reacting bonds, with all the others held. DFT's are from central differences of 0.03 Å, which soften the turning of an X–H, so that a free H₂'s or HF's reads up to about 200i cm⁻¹. "}, "known_errors": ["Where 17 saddles from the same search were set against experiments, mostly for small molecules on silicon and metals, r²SCAN+rVV10's energy from the gas was off by 0.38 eV on average (70% of their mean size), and too low in 16. Against seven measured activation energies of eliminations from silanes, halodisilanes and germanes in the gas, r²SCAN+rVV10 with zero-point terms was off by 0.18 eV on average (8%), and missed our mark on the changes between like reactions (0.28 eV off, or about 100% of their mean size). On those molecules ωB97M-V (7%) and CCSD(T) (5%) met our marks. The highest step of one atom's removal didn't predict the measured activation energies of eight whole etches of Si and SiO₂, and missed our mark. Three of those, all by halogens or their atoms, had a stage for which no path to a stable product was found, and the other five were off by 0.8 eV on average (about 80%). These checks, and any counts of repeated searches, are from calculations in our DFT code, another code. The quickest 26 of 28 steps that were searched afresh in both codes had the same sort of outcome, though in one a search found only a part of the path. Their r²SCAN+rVV10 barriers and other energies differed by a mean 0.018 eV (under 2%), and by at most 0.05 eV but for two reaction energies (0.13 and 0.28 eV), whose searches probably found different products. The other 2 weren't compared.", "In a random 44 steps with a whole barrier, a harder search from another seed moved that by a mean 0.04 eV (3%), and lowered no highest saddle by over 0.05 eV, but in two it found only a barrier 0.3 or 0.5 eV (5 or 48%) higher. Of eight with a partial or stray path, it lowered one by 1.05 eV (75% of those barriers' mean). Of 11 with no barrier, it gave a saddle in one. ", "Energies are electronic ones, extrapolated to no smearing, with no zero-point, thermal or entropy terms and no spin–orbit coupling. They hold for this slab and coverage, and the slab's size wasn't varied for this case."], "doubts": ["The full, ordered layer is an idealised ending."], "reacting_bonds": {"mechanism_searched": "The reacting Si atom gains OH, and the Si atom from which it parts gains H.", "site_and_mechanism": "directly", "bonds_to_form": ["Si46–O82", "Si43–H83"], "bonds_to_break": ["O82–H83", "Si46–Si43"]}, "outcome": "One saddle was found on the path.", "values": [{"quantity": "barrier", "definition": "The energy of the saddle less that of the path's start.", "eV": {"r²SCAN+rVV10": 1.89, "CCSD(T) on a cluster": 2.12, "HSE06-D3(BJ)": 2.02, "rev-vdW-DF2": 1.86, "RPBE": 2.2, "ωB97M-V on a cluster": 1.98}, "agreement": "The slab's 3 methods with dispersion span 0.16 eV, or 8% of r²SCAN+rVV10's value.", "zero_point_term_to_add_eV": {"r²SCAN+rVV10": -0.15}}, {"quantity": "saddle's energy from the gas", "definition": "The energy of the saddle less that of the reactants apart. It's negative where the saddle lies below the gas's level.", "eV": {"r²SCAN+rVV10": 1.05, "CCSD(T) on a cluster": 1.38, "HSE06-D3(BJ)": 1.22, "rev-vdW-DF2": 1.05, "RPBE": 1.82, "ωB97M-V on a cluster": 1.23}, "agreement": "The slab's 3 methods with dispersion agree on the sign, and span 0.17 eV, or 16% of r²SCAN+rVV10's value. RPBE, without dispersion, has the same sign as r²SCAN+rVV10.", "zero_point_term_to_add_eV": {"r²SCAN+rVV10": -0.01}}, {"quantity": "reverse barrier", "definition": "The energy of the saddle less that of the path's end.", "eV": {"r²SCAN+rVV10": 1.56, "CCSD(T) on a cluster": 1.78, "HSE06-D3(BJ)": 1.54, "rev-vdW-DF2": 1.48, "RPBE": 1.48, "ωB97M-V on a cluster": 1.76}, "agreement": "The slab's 3 methods with dispersion span 0.08 eV, or 5% of r²SCAN+rVV10's value.", "zero_point_term_to_add_eV": {"r²SCAN+rVV10": -0.05}}, {"quantity": "adsorption energy", "definition": "The energy of the path's start less that of the reactants apart. It's negative where the gas binds, before it reacts. Only places near the reacting sites were searched.", "eV": {"r²SCAN+rVV10": -0.84, "CCSD(T) on a cluster": -0.75, "HSE06-D3(BJ)": -0.8, "rev-vdW-DF2": -0.81, "RPBE": -0.38, "ωB97M-V on a cluster": -0.75}, "agreement": "The slab's 3 methods with dispersion agree on the sign, and span 0.04 eV, or 5% of r²SCAN+rVV10's value. RPBE, without dispersion, has the same sign as r²SCAN+rVV10.", "zero_point_term_to_add_eV": {"r²SCAN+rVV10": 0.14}}, {"quantity": "reaction energy", "definition": "The energy of the path's end less that of the reactants apart. It's negative where the step releases energy. The product is the minimum in which this path ends, and may not be the lowest.", "eV": {"r²SCAN+rVV10": -0.52, "CCSD(T) on a cluster": -0.41, "HSE06-D3(BJ)": -0.32, "rev-vdW-DF2": -0.43, "RPBE": 0.34, "ωB97M-V on a cluster": -0.53}, "agreement": "The slab's 3 methods with dispersion agree on the sign, and span 0.20 eV, or 38% of r²SCAN+rVV10's value. RPBE, without dispersion, has the opposite sign to r²SCAN+rVV10.", "zero_point_term_to_add_eV": {"r²SCAN+rVV10": 0.04}}], "rate_constants": {"about": "log₁₀ of rates in s⁻¹ over one saddle at one site, by harmonic transition-state theory. Each takes its method's energies, and r²SCAN+rVV10's quantum vibrations of the atoms that the zero-point terms cover, with those under 50 cm⁻¹ raised to that. The spread is that of the methods with dispersion. It isn't the whole error, since tunnelling, other paths, anharmonic motion and the other atoms' entropy are left out. None is given where a barrier is too low for the theory, or from a molecule that the method binds by under 3kT. They haven't been checked against measurements, and aren't rates of growth or etching.", "tables": [{"of": "From the gas over the saddle. It's for a free site and an ideal gas at 1 Torr, and holds while adsorbed molecules mostly desorb again. None is given where they would mostly fill the site.", "rates": [{"celsius": 25, "log10_per_second": {"r²SCAN+rVV10": null, "CCSD(T) on a cluster": -21.1, "HSE06-D3(BJ)": null, "rev-vdW-DF2": null, "RPBE": -28.6, "ωB97M-V on a cluster": null}}, {"celsius": 250, "log10_per_second": {"r²SCAN+rVV10": -8.4, "CCSD(T) on a cluster": -11.5, "HSE06-D3(BJ)": -10.1, "rev-vdW-DF2": -8.4, "RPBE": -15.8, "ωB97M-V on a cluster": -10.1}, "spread_in_decades": 3.1}, {"celsius": 600, "log10_per_second": {"r²SCAN+rVV10": -4.4, "CCSD(T) on a cluster": -6.4, "HSE06-D3(BJ)": -5.5, "rev-vdW-DF2": -4.4, "RPBE": -8.9, "ωB97M-V on a cluster": -5.5}, "spread_in_decades": 2.0}]}, {"of": "From the path's start over the saddle. The molecule can desorb instead, so this doesn't rank gases by how readily they react.", "rates": [{"celsius": 25, "log10_per_second": {"r²SCAN+rVV10": -17.1, "CCSD(T) on a cluster": -21.0, "HSE06-D3(BJ)": -19.3, "rev-vdW-DF2": -16.5, "RPBE": -22.4, "ωB97M-V on a cluster": -18.6}, "spread_in_decades": 4.5}, {"celsius": 250, "log10_per_second": {"r²SCAN+rVV10": -4.4, "CCSD(T) on a cluster": -6.6, "HSE06-D3(BJ)": -5.6, "rev-vdW-DF2": -4.1, "RPBE": -7.4, "ωB97M-V on a cluster": -5.3}, "spread_in_decades": 2.5}, {"celsius": 600, "log10_per_second": {"r²SCAN+rVV10": 2.4, "CCSD(T) on a cluster": 1.1, "HSE06-D3(BJ)": 1.7, "rev-vdW-DF2": 2.6, "RPBE": 0.6, "ωB97M-V on a cluster": 1.9}, "spread_in_decades": 1.5}]}, {"of": "Backwards from the path's end over the saddle.", "rates": [{"celsius": 25, "log10_per_second": {"r²SCAN+rVV10": -12.9, "CCSD(T) on a cluster": -16.6, "HSE06-D3(BJ)": -12.5, "rev-vdW-DF2": -11.4, "RPBE": -11.4, "ωB97M-V on a cluster": -16.2}, "spread_in_decades": 5.2}, {"celsius": 250, "log10_per_second": {"r²SCAN+rVV10": -1.8, "CCSD(T) on a cluster": -3.9, "HSE06-D3(BJ)": -1.6, "rev-vdW-DF2": -0.9, "RPBE": -0.9, "ωB97M-V on a cluster": -3.7}, "spread_in_decades": 3.0}, {"celsius": 600, "log10_per_second": {"r²SCAN+rVV10": 4.1, "CCSD(T) on a cluster": 2.8, "HSE06-D3(BJ)": 4.2, "rev-vdW-DF2": 4.6, "RPBE": 4.6, "ωB97M-V on a cluster": 3.0}, "spread_in_decades": 1.8}]}]}, "notes": ["A separate search over sites and conformers found no product of this equation alone that lies more than 0.05 eV below this path's."], "states": {"about": "All of these are r²SCAN+rVV10's, unless a key names another method. An atom's number is its place in the cell, and a bonded neighbour is any atom within about 1.3 times the sum of the covalent radii, which at a saddle can be a mere contact. Energies count from the surface before the step, with any arriving gas far away. An imaginary wavenumber is from DFT's curvature along a direction that the optimiser's model gave, so its size is roughly a lower limit. Stiff vibrations are the harmonic ones above 1300 cm⁻¹, of the atoms around the reacting bonds alone. A slab's gap and edges are those of the whole thin slab at its k-points, surface states and underside included, so they aren't the material's own. Those points omit Γ, so they can overstate even the slab's gap, and serve only to compare states. Where a molecule has no bound empty level, its LUMO is a state of its box. The dipole is the whole cell's, and is positive where its positive end is on top. Bader's charges are left out where their basins were doubtful, and on a slab with covalent bonds between like atoms, where their signs can mislead. Hirshfeld's are on another scale, and are usually several times smaller. ", "in_order": [{"state": "the surface before the step", "is": "a minimum", "lengths_Å": {"Si46–Si43": 2.35}, "stiff_vibrations_per_cm": [3772], "bonded_neighbours_Å": {"Si43": "Si47 2.34, Si28 2.35, Si52 2.35, Si46 2.35", "Si46": "O64 1.67, Si45 2.34, Si37 2.35, Si43 2.35"}, "hirshfeld_charges_e": {"Si43": -0.02, "Si46": 0.15}, "gap_eV": {"r²SCAN+rVV10": 1.3, "HSE06-D3(BJ)": 1.74}, "band_edges_from_the_vacuum_eV": {"r²SCAN+rVV10": {"highest_filled": -4.56, "lowest_empty": -3.26}, "HSE06-D3(BJ)": {"highest_filled": -4.92, "lowest_empty": -3.18}}, "dipole_e_Å": 0.24}, {"state": "the arriving gas", "is": "a molecule of H₂O", "lengths_Å": {"O82–H83": 0.96}, "stiff_vibrations_per_cm": [1629, 3778, 3882], "bonded_neighbours_Å": {"O82": "H83 0.96, H84 0.96", "H83": "O82 0.96"}, "hirshfeld_charges_e": {"O82": -0.31, "H83": 0.15}, "homo_lumo_gap_eV": {"r²SCAN+rVV10": 7.19, "HSE06-D3(BJ)": 7.95}}, {"state": "the path's start", "is": "a minimum", "energy_eV": -0.84, "lengths_Å": {"Si46–O82": 3.53, "Si43–H83": 3.78, "O82–H83": 0.98, "Si46–Si43": 2.37}, "stiff_vibrations_per_cm": [1667, 3031, 3535, 3558], "bonded_neighbours_Å": {"Si43": "Si47 2.35, Si52 2.36, Si46 2.37, Si28 2.37", "Si46": "O64 1.65, Si45 2.33, Si37 2.37, Si43 2.37", "O82": "H83 0.98, H84 0.98", "H83": "O82 0.98"}, "hirshfeld_charges_e": {"Si43": -0.02, "Si46": 0.15, "O82": -0.26, "H83": 0.11}, "gap_eV": {"r²SCAN+rVV10": 1.3, "HSE06-D3(BJ)": 1.74}, "dipole_e_Å": 0.03}, {"state": "the saddle", "is": "a saddle", "energy_eV": 1.05, "lengths_Å": {"Si46–O82": 1.79, "Si43–H83": 1.83, "O82–H83": 1.15, "Si46–Si43": 3.27}, "angles_deg": {"H83–O82–Si46": 90, "Si43–Si46–O82": 64, "O82–H83–Si43": 167, "Si46–Si43–H83": 37}, "imaginary_wavenumber_per_cm": 636, "stiff_vibrations_per_cm": [1499, 3354, 3448], "bonded_neighbours_Å": {"Si43": "H83 1.83, Si28 2.32, Si52 2.32, Si47 2.32", "Si46": "O64 1.67, O82 1.79, Si37 2.33, Si45 2.35", "O82": "H84 0.98, H83 1.15, Si46 1.79", "H83": "O82 1.15, Si43 1.83"}, "hirshfeld_charges_e": {"Si43": -0.09, "Si46": 0.27, "O82": -0.17, "H83": 0.05}, "gap_eV": {"r²SCAN+rVV10": 1.2, "HSE06-D3(BJ)": 1.62}, "dipole_e_Å": 0.28}, {"state": "the path's end", "is": "a minimum", "energy_eV": -0.52, "lengths_Å": {"Si46–O82": 1.67, "Si43–H83": 1.49, "O82–H83": 2.49, "Si46–Si43": 3.37}, "stiff_vibrations_per_cm": [2126, 3422, 3609], "bonded_neighbours_Å": {"Si43": "H83 1.49, Si28 2.29, Si47 2.33, Si52 2.33", "Si46": "O82 1.67, O64 1.67, Si45 2.39, Si37 2.39", "O82": "H84 0.97, Si46 1.67", "H83": "Si43 1.49"}, "hirshfeld_charges_e": {"Si43": 0.04, "Si46": 0.3, "O82": -0.27, "H83": -0.09}, "gap_eV": {"r²SCAN+rVV10": 1.3, "HSE06-D3(BJ)": 1.74}, "dipole_e_Å": 0.07}]}, "structures": {"about": "Positions in Å of the reacting groups and the atoms that hold them, with the vacuum along +z. The minima and saddles are r²SCAN+rVV10's. The slab is periodic in its plane, so two bonded atoms may be printed a cell apart.", "the path's start": "Si28 1.93 5.55 11.45; Si37 5.75 5.52 13.82; Si43 1.94 5.52 13.82; Si45 3.85 2.18 13.71; Si46 3.85 4.34 14.58; Si47 1.90 7.76 14.53; Si52 -0.01 4.41 14.55; O64 3.84 4.05 16.20; O82 3.84 6.33 17.49; H83 3.07 6.85 17.18; H84 4.61 6.84 17.17", "the saddle": "Si28 1.94 5.55 11.40; Si37 5.88 5.50 13.76; Si43 1.99 5.51 13.71; Si45 3.84 2.19 13.90; Si46 4.59 4.08 15.08; Si47 1.83 7.71 14.44; Si52 0.08 4.43 14.47; O64 5.51 3.42 16.30; O82 3.60 5.10 16.16; H83 2.94 5.41 15.27; H84 4.09 5.90 16.45", "the path's end": "Si28 1.85 5.59 11.26; Si37 5.85 5.49 13.91; Si43 1.91 5.55 13.55; Si45 3.90 2.18 13.92; Si46 4.43 4.10 15.24; Si47 2.04 7.68 14.47; Si52 0.15 4.34 14.50; O64 5.41 3.46 16.44; O82 3.16 4.76 16.09; H83 3.22 4.85 13.60; H84 3.16 5.71 16.30"}, "run_times": ["search for the step's paths with the learned potential PET-MAD and D3(BJ) (84 atoms): 2,540 s on 16 vCPUs (AMD EPYC).", "starts for a second search with the learned potential PET-MAD and D3(BJ) (84 atoms): 330 s on 8 vCPUs (AMD EPYC).", "searches for saddles and their ends with a learned potential, and not DFT (84 atoms): 79 s on one shared H100.", "single points on a second search's paths with the learned potential PET-MAD and D3(BJ) (84 atoms): 53 s on 4 vCPUs (AMD EPYC).", "search for the lowest product with the learned potential PET-MAD and D3(BJ) (84 atoms): 420 s on 16 vCPUs (AMD EPYC).", "first guesses at the step's saddles with the learned potential PET-MAD and D3(BJ) (84 atoms): 394 s on 16 vCPUs (AMD EPYC).", "relaxations with a learned potential, and not DFT (84 atoms): 50 s on one shared H100.", "checks of the proposed structures with the learned potential PET-MAD and D3(BJ) (84 atoms): 22 s on 8 vCPUs (AMD EPYC).", "single points of a molecule or a capped cluster in HSE06-D3(BJ), ωB97M-V, r²SCAN+rVV10, in a triple-zeta basis, in PySCF, 5 runs (3 to 27 atoms): 12 to 283 s each on 8 vCPUs (AMD EPYC).", "CCSD(T) of a molecule or a capped cluster in a triple-zeta basis, with MP2 in a quadruple-zeta one, in PySCF, 4 runs (24 to 27 atoms): 622 to 2,033 s each on 16 vCPUs (AMD EPYC, Intel Xeon).", "CCSD(T) of a molecule or a capped cluster in a triple-zeta basis, with MP2 in a quadruple-zeta one, in PySCF (3 atoms): 6 s on 8 vCPUs (AMD EPYC)."]}